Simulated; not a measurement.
{"formula": "YCu7O12", "space_group": "Im-3", "property": "refractive index and optical absorption", "method": {"name": "r²SCAN by independent particles, moved to HSE06's gap, without excitons, local fields, phonons or spin–orbit coupling", "program": "dft", "known_error": "We have no test on magnets, and in our tests on 54 other crystals with direct gaps over 1.2 eV, it missed the refractive index measured below the gap by 3% on average."}, "notes": ["HSE06 can hold up moments and open a false gap in a compound of more than divalent copper that is really a metal.", "The onsets share the error of HSE06's gap. In our tests on nine magnetic oxides of copper, HSE06's gap was always wider than the measured one, by 1.4 eV on average.", "The remaining notes are on the crystal's structure and ground state.", "r²SCAN can choose the wrong magnetic order, or give one to a crystal that really has none."], "caution": "Some of these results are doubtful; see the notes after them.", "structure": {"cell": {"a": 7.227}, "sites": [["Y", "2a", 0, 0, 0], ["Cu", "6b", 0, 0.5, 0.5], ["Cu", "8c", 0.25, 0.25, 0.25], ["O", "24g", 0, 0.1691, 0.3075]], "relaxed_in": "r²SCAN", "starting_structure": "a calculated one from the Materials Project"}, "values": {"refractive_index_at_long_wavelengths": 3.7, "electronic_permittivity": 13.7, "refractive_index_at_589_nm": 7.18, "abbe_number": null, "onset_of_direct_absorption_at_1_per_μm_eV": 2.06, "onset_above_band_gap_eV": 0.18, "onset_of_direct_absorption_at_10_per_μm_eV": 2.1, "direct_absorption_at_589_nm_per_μm": 10, "efficiency_of_an_ideal_solar_cell_0.5_μm_thick_by_direct_absorption_percent": 19.2}, "ground_state": {"method": "r²SCAN", "program": "dft", "energy_above_hull_meV_per_atom": 24, "magnetic_order": "antiferromagnetic"}, "notes_on_the_results": {"notes": ["Every transition is moved up by 1.40 eV, which makes the least direct gap 2.06 eV, as in HSE06. The band gap in HSE06 is 1.88 eV, and without phonons nothing is absorbed between the two.", "The transition across r²SCAN's least direct gap is forbidden or nearly so: its Kane energy 2|p|²/m is under 0.01 eV. No transition at that point up to 3.0 eV higher has a mean Kane energy of 1 eV. But absorption is strong just above that gap, so the transition across the least direct gap doesn't describe the edge.", "Up to 9 eV, the mean ε₂, smoothed, has peaks of 35 at 2.3 eV and 28 at 2.8 eV.", "Light of 589 nm lies above the direct gap, so the index there is the real part of a complex one, which we haven't tested and which can change fast with the wavelength. The index doesn't rise from 656 nm to 486, where it is 5.13 and 4.23, so it has no Abbe number.", "Sunlight (AM1.5G) offers 17.4 mA/cm² above the band gap of 1.88 eV, of which a film 500 nm thick on a mirror, with no reflection at its front, absorbs 13.2 by direct transitions. With only the radiative loss of a perfect absorber with that gap, a film's efficiency would be 19.2%. That is as uncertain as the absorption near the edge.", "The shift exceeds the gap that it corrects, so the strength of the absorption near the edge is uncertain. Where that absorption is strong, the index is uncertain too, even at long wavelengths. In a magnet one shift for all transitions is crude, and those within an ion's own shell, which colour many such crystals, are missing.", "The remaining notes are on the crystal's structure and ground state.", "Without a U, the gap in r²SCAN of a compound with moments on an open d shell can be several times too narrow."]}, "run_times": {"this_property": ["HSE06 single point with band energies (40 atoms, 3×3×3 k-mesh, bands at 3 k-points, spin-polarised): 82 s on 32 vCPUs (AMD EPYC).", "r²SCAN single point with independent-particle optics, 2 runs (40 atoms, 5×5×5 k-mesh, spin-polarised): 34 s (1 k-point for the optics, 58 empty bands) and 12 min (104 empty bands) on 16 vCPUs.", "Together these used 4.1 vCPU-hours."]}}